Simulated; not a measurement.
{"formula": "Mn6OF11", "space_group": "C2", "property": "band gap", "method": {"name": "HSE06, without phonons or spin–orbit coupling", "program": "dft", "known_error": "In our tests on 44 magnetic insulators of 3d metals, HSE06 missed the measured gap, mostly an edge of absorption, by 0.7 eV on average, and was usually too wide."}, "notes": ["Whether the gap is direct is left open, since the calculated cell is nearly 3 copies of a smaller one, whose bands it folds together.", "HSE06 can hold up moments and open a false gap in a compound that is really a metal, as many with one d electron or a mixed valence are.", "The remaining notes are on the crystal's structure and ground state.", "r²SCAN+U can choose the wrong magnetic order, or give one to a crystal that really has none."], "structure": {"cell": {"a": 9.533, "b": 6.738, "c": 7.644, "beta": 110.8}, "sites": [["Mn", "2a", 0, 0, 0], ["Mn", "2b", 0, 0.0251, 0.5], ["Mn", "4c", 0.1572, 0.536, 0.1573], ["Mn", "4c", 0.1682, 0.5298, 0.6674], ["O", "2a", 0, 0.7265, 0], ["F", "2a", 0, 0.3025, 0], ["F", "4c", 0.064, 0.5276, 0.3694], ["F", "4c", 0.0958, 0.0207, 0.2896], ["F", "4c", 0.1675, 0.2225, 0.6632], ["F", "4c", 0.1758, 0.8369, 0.6694], ["F", "4c", 0.226, 0.0179, 0.0326]], "relaxed_in": "r²SCAN+U (U = 1.7 eV on Mn)", "starting_structure": "a calculated one from the Alexandria database"}, "values": {"band_gap_eV": 1.3, "gap_type": null, "least_direct_gap_eV": null, "sizes_of_the_largest_moments_within_atomic_spheres_μB": {"Mn": 4.28}}, "ground_state": {"method": "r²SCAN+U", "program": "dft", "energy_above_hull_meV_per_atom": 27, "band_gap_eV": 0.26, "magnetic_order": "ferrimagnetic"}, "notes_on_the_results": {"notes": ["The remaining notes are on the crystal's structure and ground state.", "Another structure of this formula, one from the Materials Project in space group P-1, lies 16 meV per atom below the crystal."]}, "run_times": {"this_property": ["HSE06 single point with band energies, 2 runs (18 atoms, 45 k-points, spin-polarised): 91 s (bands at 5 k-points) and 2.0 min (bands at 7 k-points) on 16 vCPUs (AMD EPYC)."]}}